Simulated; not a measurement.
{"formula": "TlYP2S6", "space_group": "P2_1", "property": "spin–orbit splittings at the band edges", "method": {"name": "r²SCAN with spin–orbit coupling", "program": "dft", "known_error": "In our tests on 11 semiconductors with no atom heavier than tellurium, r²SCAN's split-off energies were typically 5% under the measured ones (in Carrier and Wei, arXiv:cond-mat/0403409), while its gaps are usually too narrow, and its spin splittings have had only one test against measurement (Sakano et al., arXiv:1205.3005)."}, "notes": ["The bands, and so the gap, were made self-consistent with spin–orbit coupling, with no atom moved.", "Coordinates of k are in the reciprocal axes of the conventional cell.", "The remaining notes are on the crystal's structure and ground state.", "The gap in r²SCAN is typically 20 to 30% too narrow, by our tests."], "structure": {"cell": {"a": 6.5, "b": 7.318, "c": 10.138, "beta": 92.95}, "sites": [["Tl", "2a", 0.1872, 0, 0.4992], ["Y", "2a", 0.2851, 0.774, 0.9984], ["P", "2a", 0.1714, 0.2861, 0.8314], ["P", "2a", 0.3021, 0.5123, 0.7141], ["S", "2a", 0.099, 0.6989, 0.2485], ["S", "2a", 0.098, 0.7149, 0.7369], ["S", "2a", 0.1269, 0.4059, 0.011], ["S", "2a", 0.3374, 0.4261, 0.5319], ["S", "2a", 0.4008, 0.093, 0.8391], ["S", "2a", 0.4435, 0.0801, 0.1663]], "relaxed_in": "r²SCAN", "starting_structure": "a guess, made by putting other elements into another crystal's structure, and relaxing or resizing it with learned potentials"}, "values": {"r²SCAN_gap_without_the_coupling_eV": 2.47, "r²SCAN_gap_with_the_coupling_eV": 2.45, "valence_top_at": "zone-boundary point k = (0.5, 0, −0.5)", "conduction_bottom_at": "Γ", "valence_spin_splitting_meV": 0, "valence_spin_splitting_coefficient_α_eV_Å": 0.06, "conduction_spin_splitting_meV": 0, "conduction_spin_splitting_coefficient_α_eV_Å": "under 0.05"}, "ground_state": {"method": "r²SCAN", "program": "dft", "energy_above_hull_meV_per_atom": 0, "magnetic_order": "none"}, "notes_on_the_results": {"notes": ["Without the coupling, neither edge is a threefold level that lies clear of the other bands, so no split-off energy is given.", "Spins at the valence edge: the band's two branches lie within 1 meV of each other. Near the zone-boundary point k = (0.5, 0, −0.5) they part by 2αk, with a linear coefficient α of 0.06 eV Å along [2 0 −1] and next to nothing across it. The spins keep mostly to one axis, along [0 0 1]. Their component along it makes up 93% of their squared length, with each direction of k weighted by its splitting squared. Rashba's pattern makes up 14% of the spins' squared length, with the same weights.", "Spins at the conduction edge: the band's two branches lie within 1 meV of each other. Near Γ they have no splitting that is linear in k, or one with a coefficient under 0.05 eV Å. The fit gives about 0.040, which is too small to be resolved here."]}, "run_times": {"this_property": ["r²SCAN+SOC single point with band energies (20 atoms, 24 k-points, with a search for the band edges over many further k-points): 83 s on 16 vCPUs (AMD EPYC)."]}}